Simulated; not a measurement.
{"formula": "SnGeTe2", "space_group": "Pnma", "property": "surface energy and band edges", "of": {"face": "(0 0 1)", "termination": "Sn, with Te at 0.33 Å beneath it as cut"}, "method": {"name": "r²SCAN+rVV10 on a slab, with HSE06 for the band edges that are marked so", "program": "dft", "known_error": "In our tests on ten faces, ionisation energies were on average 0.4 eV off in HSE06 and 0.8 in r²SCAN, and up to 1.1 and 1.7 too low (MgO), and seven faces' affinities 0.3 and 0.4 eV off on average, and up to 0.9 and 1.2; the surface energy is untested."}, "notes": ["Layers, chains or molecules can stay where the learned potential left them, with forces under the limit, so the outer atoms' moves are unsure.", "The cut breaks only long contacts, 14.9 Sn–Te (3.65 Å) per nm², for the two new faces together.", "The slab is bare and stoichiometric. A learned potential (PET-OMat) chose its cut and starting positions, from which r²SCAN+rVV10 relaxed it, with its middle held. A reconstruction may have been missed.", "The values leave out spin–orbit coupling."], "caution": "Some of these results are doubtful; see the notes after them.", "structure": {"cell": {"a": 6.444, "b": 4.175, "c": 19.996}, "sites": [["Sn", "4c", 0.156, 0.25, 0.057], ["Ge", "4c", 0.3279, 0.25, 0.8365], ["Te", "4c", 0.1172, 0.25, 0.4266], ["Te", "4c", 0.3943, 0.25, 0.6592]], "relaxed_in": "r²SCAN+rVV10", "starting_structure": "a calculated one from the Alexandria database", "slab": {"atoms": 32, "thickness_A": 40.0, "surface_cell": {"a": 4.18, "b": 6.44, "gamma": 90.0}}}, "values": {"surface_energy_J_per_m2": 0.23, "ionisation_energy_eV": 4.5, "electron_affinity_eV": 4.21, "ionisation_energy_hse06_eV": 4.56, "electron_affinity_hse06_eV": 3.97, "gap_at_face_eV": 0.3, "tensile_surface_stress_averaged_over_directions_N_per_m": 0.4, "outer_atoms_move_out_from_slab_middle_A": {"Sn": -0.17}}, "ground_state": {"method": "r²SCAN+rVV10", "program": "dft", "energy_above_hull_meV_per_atom": 109, "magnetic_order": "none"}, "notes_on_the_results": {"notes": ["Relaxing moves Sn atoms by up to 1.5 Å, so the values are of a face that has rearranged, and may no longer end as it was cut.", "Another cut of this face gives 0.12 J/m².", "The remaining notes are on the crystal's structure and ground state.", "Another structure of this formula, one from Alexandria in space group R-3m, lies 73 meV per atom below the crystal.", "In r²SCAN+rVV10, a gap as narrow as this crystal's is often half the real one, or less."]}, "run_times": {"this_property": ["The learned potential PET-OMat, first guess at the structure, which DFT may not use (16 atoms): 9 s on 4 vCPUs (Intel Xeon).", "The learned potential PET-OMat, screening and relaxations of candidate slabs, 3 runs (at most 128 atoms): from 51 s (1 face) to 9.3 min (15 faces) on 16 vCPUs, summing to 12 min.", "r²SCAN+rVV10 relaxation in a fixed cell, 9 runs (cell with vacuum): from 21 s (16 atoms, 24 k-points, 5 steps) to 2.2 min (48 atoms, 12 k-points, 9 steps) on 16 vCPUs, summing to 10 min.", "r²SCAN+rVV10 single point, 4 runs (cell with vacuum): from 20 s (16 atoms, 12 k-points) to 43 s (32 atoms, 4 k-points) on 4 vCPUs (AMD EPYC), summing to 1.9 min.", "r²SCAN+rVV10 single point, 12 runs: from 12 s (16 atoms, 70 k-points) to 54 s (48 atoms, 14 k-points, cell with vacuum) on 16 vCPUs, summing to 4.9 min.", "r²SCAN+rVV10 single point with band energies, 4 runs (cell with vacuum): from 37 s (32 atoms, 35 k-points, bands at 26 k-points) to 2.2 min (48 atoms, 14 k-points, bands at 15 k-points) on 16 vCPUs (AMD EPYC), summing to 4.6 min.", "r²SCAN+rVV10 single point with band energies, 2 runs (16 atoms, bands at 1 k-point): 18 s (30 k-points) and 24 s (50 k-points) on 4 vCPUs (AMD EPYC).", "HSE06 single point with band energies, 3 runs (16 atoms, 30 k-points): from 42 s (bands at 4 k-points) to 50 s (bands at 15 k-points) on 32 vCPUs (AMD EPYC), summing to 2.3 min.", "HSE06 single point, 4 runs (cell with vacuum): from 27 s (16 atoms, 12 k-points) to 1.7 min (32 atoms, 4 k-points) on 16 vCPUs (AMD EPYC), summing to 4.2 min.", "Together these used 11 vCPU-hours.", "These runs were for 5 cuts of its faces together."]}}